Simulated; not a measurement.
{"formula": "K2Sn(NH2)6", "space_group": "R-3", "property": "point defect", "of": {"defect": "N vacancy"}, "method": {"name": "HSE06 supercell at one k-point, with the atoms held where r²SCAN left them after a search in PBEsol, and corrected for its size", "program": "VASP 6.6.1, with our DFT code for the band gap and the permittivities, and pydefect 0.10.1 for the correction", "known_error": "Seven anion vacancies' levels were 0.5 eV from measured ones on average."}, "notes": ["Charges from +3 to −1 were calculated, in a supercell of 84 atoms whose images lie 9.9 Å apart. There, at one mean-value k-point, away from Γ, VASP relaxed 15 defect structures with PBEsol, and then, with r²SCAN, the best at each charge that the defect held. A relaxation stops, often at its first step in the second functional, once it is predicted to gain under 4 meV more in the first or 8 meV in the second, and that gain is counted. One that runs out of steps may have up to 50 meV left. The size correction (after Kumagai and Oba) uses a static permittivity of 4.7 to 5.3 by axis.", "VASP then ran HSE06 on three of the defect's structures and on the perfect cell, with the atoms held. Those are the states that were stable in r²SCAN or might become so, and the hybrid hasn't tested any other charge. The valence-band top is the perfect cell's highest level, moved by r²SCAN's step from its k-point to the true top, and the gap of 3.8 eV is HSE06's by our DFT code. These values leave out spin–orbit coupling, which hardly changes the ground state's gap.", "Only the nearest neighbours are listed, so longer bonds may be left out.", "The remaining notes are on the crystal's structure and ground state.", "The gap in r²SCAN is typically 20 to 30% too narrow, by our tests."], "caution": "Some of these results are doubtful; see the notes after them.", "structure": {"cell": {"a": 6.317, "c": 20.026}, "sites": [["K", "6c", 0, 0, 0.178], ["Sn", "3a", 0, 0, 0], ["N", "18f", 0.003, 0.2795, 0.0657], ["H", "18f", 0.0421, 0.7636, 0.2957], ["H", "18f", 0.0692, 0.5534, 0.2584]], "relaxed_in": "r²SCAN", "starting_structure": "a calculated one from the Materials Project"}, "values": {"host_band_gap_eV": 3.84, "stable_charges": null, "transition_levels": [{"charges": "+1/-1", "above_valence_band_eV": null, "below_conduction_band_eV": null}]}, "ground_state": {"method": "r²SCAN", "program": "our DFT code", "energy_above_hull_meV_per_atom": 0, "magnetic_order": "none"}, "notes_on_the_results": {"notes": ["As the Fermi level rises through the gap, the defect's charge seems to go from +1 to −1. (+1/−1) isn't settled: at a charge of 0, the study in r²SCAN, with self-interaction taken out, traps its electron, and the hybrid binds it less than that study does, and by under 0.6 eV if at all, on a structure from that study. Whatever that state's energy, the charges +1 and −1 cross 3.38 eV above the valence-band top and 0.46 eV below the conduction-band bottom, so the donor level is at least that deep. The charge of −1 may not be stable at all, since the state at a charge of 0 may lie lower.", "Counting from the valence-band top, the study from r²SCAN's energies, in the same gap, has (+1/0) at 2.57 eV. That study's energy at a charge of 0 isn't plain r²SCAN's, whose self-interaction tends to spread a carrier. The trapped electron's energy is taken from its orbital, as calculated in the same structure without that carrier. Not all of that study's levels are settled.", "At a charge of +1, one H atom nearby moves 2.9 Å away from the site, and then has 1 N at 1.03 Å. At a charge of −1, one H atom nearby moves 2.7 Å away from the site, and then has 1 N at 1.02 Å, while 2 other H atoms move 1.7 to 1.9 Å towards the site.", "With self-interaction taken out, the study in r²SCAN traps an electron 1.27 eV from the conduction-band bottom, at a charge of 0. Methods can differ by half an eV or more on such a carrier, even on one structure.", "These further numbers aren't settled. A state at a charge of 0 isn't counted, since a carrier is bound less than in r²SCAN with its self-interaction taken out. If it is counted, then by HSE06's own states, at +1, 0 and −1, the metastable (+1/0) lies 0.36 eV below the conduction-band bottom.", "No starting structure put a second electron into the first one's distortion, so a state with two may lie lower than any here, which would deepen its level or add one.", "HSE06 often makes so wide a gap too narrow, by a few tenths of an eV or, in the widest, by over 2 eV, so levels may lie further from one edge or both than is given, and one just inside the true gap may be missed."]}, "run_times": {"this_property": ["Our DFT code, r²SCAN single point (21 atoms, 50 k-points): 6 s on 4 vCPUs (AMD EPYC).", "Our DFT code, HSE06 single point (21 atoms, 50 k-points): 31 s on 16 vCPUs (AMD EPYC).", "Our DFT code, r²SCAN single point with band energies (21 atoms, 98 k-points, bands at 4 k-points): 9 s on 4 vCPUs (AMD EPYC).", "Our DFT code, r²SCAN DFPT Γ-point phonons, permittivity and Born charges with their ground state (21 atoms, 81 k-points, further k-points of its own for the field's response): 32 s on 16 vCPUs (AMD EPYC).", "pydefect, finite-size charge corrections, 21 runs: 2 to 4 s each on 4 vCPUs, summing to 56 s.", "Its runs, timed or not, include those on the perfect crystal, and the semilocal search for the defect's structures."]}}